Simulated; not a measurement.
{"formula": "C7H6N2O8", "space_group": "C2", "property": "band gap", "method": {"name": "HSE06, without phonons or spin–orbit coupling, but for the values that name the coupling", "program": "dft", "known_error": ""}, "notes": ["HSE06's band edges were sought on its k-mesh, at points where the ground state's bands lie at or near their edges, and where its own levels pointed to a narrower gap. So a place that symmetry doesn't fix is usually taken from those bands, and is only rough.", "Coordinates of k are in the reciprocal axes of the conventional cell."], "values": {"band_gap_eV": 3.3, "gap_type": "indirect", "valence_top_at": "zone-boundary point k = (1, 0, 0)", "conduction_bottom_at": "near k = (0, 0.39, 0)", "least_direct_gap_eV": 3.47, "least_direct_gap_at": "Γ", "band_gap_with_spin_orbit_eV": 3.3}, "structure": {"cell": {"a": 15.875, "b": 5.727, "c": 12.238, "beta": 128.65}, "sites": [["C", "4c", 0.0234, 0, 0.2459], ["C", "4c", 0.0372, 0.8676, 0.3507], ["C", "4c", 0.0712, 0.9385, 0.1862], ["C", "4c", 0.0976, 0.6652, 0.393], ["C", "4c", 0.1299, 0.7349, 0.2265], ["C", "4c", 0.1449, 0.591, 0.332], ["C", "4c", 0.1738, 0.6572, 0.1561], ["H", "4c", 0.0017, 0.9209, 0.3985], ["H", "4c", 0.0622, 0.0493, 0.1081], ["H", "4c", 0.1706, 0.5455, 0.8522], ["H", "4c", 0.1798, 0.7323, 0.0039], ["H", "4c", 0.2277, 0.392, 0.3132], ["H", "4c", 0.2338, 0.7821, 0.8854], ["O", "4c", 0.0474, 0.3281, 0.8917], ["O", "4c", 0.0886, 0.2588, 0.7561], ["O", "4c", 0.1177, 0.6473, 0.5956], ["O", "4c", 0.133, 0.3254, 0.5162], ["O", "4c", 0.1527, 0.7934, 0.0578], ["O", "4c", 0.2131, 0.6652, 0.9229], ["O", "4c", 0.2029, 0.4004, 0.3725], ["O", "4c", 0.2248, 0.4706, 0.1906], ["N", "4c", 0.0418, 0.2085, 0.804], ["N", "4c", 0.117, 0.5357, 0.5091]], "relaxed_in": "r²SCAN+rVV10", "starting_structure": "a measured one from the Crystallography Open Database"}, "ground_state": {"method": "r²SCAN+rVV10", "program": "dft", "energy_above_hull_meV_per_atom": 425, "band_gap_eV": 2.46, "magnetic_order": "none"}, "notes_on_the_results": {"notes": ["Spin–orbit coupling doesn't change the gap in r²SCAN on this structure, and so is taken not to change HSE06's.", "The remaining notes are on the crystal's structure and ground state.", "Its volume ends 9% smaller than in the measured structure from which it began. The calculation leaves out thermal and zero-point expansion."]}, "run_times": {"this_property": ["HSE06 single point with band energies (46 atoms, 24 k-points, bands at 3 k-points): 48 s on 16 vCPUs (AMD EPYC).", "r²SCAN single point (46 atoms, 24 k-points): 13 s on 4 vCPUs (AMD EPYC).", "r²SCAN single point (46 atoms, 108 k-points): 24 s on 16 vCPUs (Intel Xeon).", "r²SCAN single point with band energies, 2 runs (46 atoms, 24 k-points): 18 s (bands at 42 k-points) and 24 s (bands at 66 k-points) on 16 vCPUs.", "r²SCAN+SOC single point with band energies (46 atoms, 24 k-points, with a search for the band edges over many further k-points): 92 s on 16 vCPUs (AMD EPYC).", "Together these used 56 vCPU-minutes.", "Of these, the runs added for a study of the band edges with spin–orbit coupling (methods run: r²SCAN, r²SCAN+SOC) used 43 vCPU-minutes.", "A calculation may also rest on runs that weren't added for it."]}}